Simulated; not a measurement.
{"formula": "La2MgAg4Ga3", "space_group": "P-4m2", "property": "optical response and colour of a metal", "method": {"name": "r²SCAN", "program": "dft", "known_error": "In our tests on 21 metals, its reflectance near 633 nm missed the measured one by 4 percentage points in the median, but by 19 to 28 in copper, TiN and AuAl₂, and in an earlier test by 38 in VN."}, "notes": ["The spectrum is that of independent particles, without local fields or spin–orbit coupling. The free electrons' damping isn't calculated, but taken as 0.1 eV. The transitions between bands are smeared by 0.1 eV, and their lifetimes, which would smooth peaks and dips, are left out.", "A reflectance is a flat surface's at normal incidence, and the colour is that of its mirror reflection in daylight. They and ε are means over polarisations. The film is free-standing and has that mean ε, and the sunlight is AM1.5G. The sphere is far smaller than the wavelength, and a value for a range is a mean over photon energy.", "r²SCAN puts the filled d bands of Ag too high, so any transitions from them begin too low, in a true metal by some tenths of an eV. r²SCAN misplaces the f levels of La, so the transitions from or to them are unreliable.", "The lowest plasmon is taken as the first energy at which ε₁ rises through zero with an ε₂ under 2, or under 5 if that zero is sharp. The strongest peak of energy loss can lie far higher. Over 8 eV ε₁ often grazes zero, so the plasmon can be many eV wide, and another zero could have counted. Its energy hasn't been tested against measurement."], "structure": {"cell": {"a": 4.445, "c": 10.999}, "sites": [["La", "2g", 0, 0.5, 0.2616], ["Mg", "1a", 0, 0, 0], ["Ag", "1c", 0.5, 0.5, 0.5], ["Ag", "1d", 0, 0, 0.5], ["Ag", "2g", 0, 0.5, 0.863], ["Ga", "1b", 0.5, 0.5, 0], ["Ga", "2g", 0, 0.5, 0.6315]], "relaxed_in": "r²SCAN", "starting_structure": "a calculated one from the Alexandria database"}, "values": {"unscreened_plasma_energy_of_free_electrons_eV": 4.0, "least_unscreened_plasma_energy_over_polarisations_eV": 3.38, "polarisation_of_plasmon_and_onset": "across c", "lowest_plasmon_eV": 11.23, "interband_onset_eV": null, "reflectance_percent": {"450 nm": 45, "550 nm": 54, "633 nm": 56, "650 nm": 56}, "permittivity_at_633_nm": {"ε1": -5.1, "ε2": 14}, "interband_ε2": {"0.5 eV": 97, "0.75 eV": 45, "1 eV": 27, "1.25 eV": 21, "1.5 eV": 14, "2 eV": 14, "3 eV": 9.0, "5 eV": 6.5}, "plasmonic_quality_−ε1/ε2_at_633_nm": 0.36, "colour_CIELAB": {"L*": 79, "a*": 0, "b*": 9, "C*": 9}, "sunlight_absorbed_by_an_opaque_piece_percent": 37, "daylight_through_a_10_nm_film_percent": 35, "width_of_hyperbolic_range_eV": 0.0, "absorption_of_a_small_sphere_in_water_um2_per_um3": {"400 to 700 nm": 25, "700 to 1350 nm": 6.2}, "mean_interband_ε2_from_800_to_2500_nm": 35}, "ground_state": {"method": "r²SCAN", "program": "dft", "energy_above_hull_meV_per_atom": 93, "magnetic_order": "none"}, "notes_on_the_results": {"notes": ["The free electrons' plasma energy is 4.00 eV (4.3 across c and 3.4 along c). The plasmon is given for light polarised across c, where the crystal conducts best. That polarisation's ε₁ first rises through zero at 3.32 eV, but with an ε₂ of 8.1 that is too damped to count as a plasmon. The lowest zero that is sharp, or has little loss, is the plasmon at 11.23 eV.", "For light polarised across c, the ε₂ of the transitions between bands is already over 1 at 0.3 eV, the lowest energy that is looked at, so no onset is given. A clear window, in which it stays under 1 just above the plasmon, is looked for only where the plasmon lies under 5 eV.", "At 633 nm, depending on the polarisation, it reflects 58% across c and 54% along c, a contrast of 4 points.", "The absorption of a small sphere of it in water has no strong, clear peak between 0.5 and 5 eV, but rises to 70 μm² per μm³ by 5 eV. The sphere's plasmon needs ε₁ near −3.5 and a small ε₂.", "From 3.33 eV to 3.46 eV, ε₁ is negative for one polarisation and positive for another. But to count as hyperbolic it has to be larger in size than ε₂ in both, and no such range is 0.05 eV wide. Within that stretch it comes nearest at 3.40 eV, where ε is 0.32 + 8.8i across c and −1.1 + 8.4i along c."]}, "run_times": {"this_property": ["r²SCAN single point with independent-particle optics (10 atoms, 294 k-points, 147-point k-mesh for the optics, 163 bands, k·p interpolation between the k-points): 77 s on 4 vCPUs (AMD EPYC)."]}}